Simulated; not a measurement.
{"material": "amorphous Al₂O₃", "defect": "Fe in place of Al", "method": "These results are calculated by density functional theory, in the hybrid HSE06 unless a key names another functional. The film is modelled by 6 periodic cells, with no surface, which were chosen from 8 for a low energy and a wide gap. First the learned potential PET-MAD-S 1.6 quenched them from the melt at about 60 K/ps, with springs to keep hot anions from pairing. r²SCAN then aged each by keeping whichever of over 100 local disturbances lowered it, and r²SCAN+rVV10 relaxed it to zero stress. Plain r²SCAN then relaxed its atoms once more. Each site is a random Al atom of a cell. The film only relaxes about the defect, and isn't melted or annealed with it, so an impurity that was there during growth may be bonded otherwise. Our plane-wave PAW DFT code relaxed each charge at fixed volume and spin, first in r²SCAN (500 eV) from distorted starts and from the neighbouring charges' structures, and then in HSE06 (450 eV) from the best of those, at the k-point (¼, ¼, ¼), with Γ too for the band edges. Spin–orbit coupling and zero-point motion are left out. Charged cells have Kumagai and Oba's correction, and vertical levels that of Gake et al., both in our own code, with the film's dielectric constants from perturbation theory in r²SCAN, at Γ in one to three of its cells.", "known_error": "In our tests, mostly on vacancies, H and main-group guests in oxides and nitrides, a site's thermodynamic level in HSE06 moved by 0.05 eV in VASP at the same structures (root mean square), by 0.2 in a cell four times as large, and by 0.2 with 60% more starts, which moved a mean of six sites by 0.1. Most hardly moved, and a few by 1 eV or more. Those starts moved HSE06's vertical levels by 0.4 eV, and formation energies in both HSE06 and r²SCAN by 0.2, apart from two sites in Si₃N₄. Where we compared them, HSE06's gaps of such cells lay from about 1.5 eV under measured ones (SiO₂ and AlN) to about 1 over (Nb₂O₅), so whether a level near an edge is in a real film's gap isn't settled.", "check_against_measurements": "In HSE06, eleven vertical levels in amorphous oxides were 0.9 eV from measured absorption, photoemission and detrapping energies (root mean square), which misses our bar of 0.6, though an absorption also has the attraction that these leave out. The error in a change was 1.2 eV, against 2.1 for predicting none. HSE06's thermodynamic levels in two silicate glasses failed against redox potentials in melts: under 80% of pairs were in order, and changes were worse than predicting none. A melt compensates each charge and these cells don't, and the errors follow the defect's charge, by about 1 eV for each unit.", "definitions": "A level is the Fermi level at which two relaxed charges are equal in energy, whatever barrier lies between them. A vertical level keeps the atoms of its first charge, and has no attraction between electron and hole. Each method's edges are its own highest filled and lowest empty levels of the same cell with nothing added. They can be tail states, and they and the film's own traps can lie on the miscoordinated atoms that a fast quench leaves. U is the level at which a charge gains an electron less that at which it loses one. It is given only at sites where every carrier is on or beside the defect, and the spin on the Fe changes in both steps with no bond between anions made or broken, so its mean needn't be the difference of the mean levels. A carrier counts as spread if under about half of it lies in a sphere of 15 atoms' volume. So small a cell can't hold a shallow, hydrogen-like state. A state with no unpaired electron is spin-restricted. Each method has its own state of each charge, which is the lowest that it found, except that one with a spread carrier has to be 0.7 eV lower to count, and one with a carrier trapped elsewhere 0.5 eV. Charges that weren't tried can be lower, as the film itself can trap further carriers. A bond is any contact within 0.45 Å of the covalent radii's sum that no third atom bridges at over 80°. Formation energies have the Fermi level at the method's own valence edge, and exchange atoms with bcc Fe and fcc Al. They leave out what the glass itself gained, where undoing the defect shows a gain. If the Fe held all the change, its formal valence would be the charge plus 3. An atom's spin or share is that in its Voronoi cell.", "charges_tried": ["+1", "0", "−1", "−2"], "site": "2 of 6", "place_angstrom": [5.13, 1.25, 6.06], "bonds_of_the_Al_that_was_there_in_r2scan": "O at 1.78, O at 1.81, O at 1.82, O at 1.85, O at 1.95 Å", "the_host_cells_atoms_by_number_of_bonds_in_r2scan": {"Al": {"4": 15, "5": 23, "6": 6}, "O": {"3": 53, "4": 13}}, "structure_before_relaxing_made_from_the_r2scan_host": {"lattice_angstrom": [[10.613, 0.201, -0.081], [0.205, 10.437, 0.081], [-0.082, 0.079, 10.507]], "positions_angstrom": {"Al1": [0.09, 1.56, 0.84], "Al2": [10.36, 4.73, 2.03], "Al3": [6.08, 9.12, 5.41], "Al4": [9.08, 7.19, 0.72], "Al5": [10.92, 10.19, 6.19], "Al6": [1.1, 4.56, 4.69], "Al7": [6.62, 8.23, 0.24], "Al8": [9.06, 8.56, 5.36], "Al9": [1.17, 6.33, 0.69], "Al10": [4.14, 3.89, 6.07], "Al11": [7.08, 5.2, 1.77], "Al12": [8.58, 2.74, 2.85], "Al13": [2.58, 0.48, 10.49], "Al14": [9.51, 4.34, 10.03], "Al15": [2.22, 7.5, 3.26], "Al16": [2.23, 0.08, 2.8], "Al17": [2.49, 2.92, 2.47], "Al18": [7.21, 7.86, 8.08], "Al19": [0.53, 5.56, 7.91], "Al20": [8.42, 10.6, 7.16], "Al21": [1.73, 3.21, 9.79], "Al22": [7.7, 0.56, 4.2], "Al23": [4.94, 3.39, 0.65], "Al24": [4.23, 6.46, 1.15], "Al25": [4.42, 6.78, 4.52], "Al26": [8.57, 10.39, 1.24], "Al27": [3.4, 0.84, 7.99], "Al28": [3.11, 9.39, 5.75], "Al29": [7.22, 7.48, 3.51], "Al30": [3.38, 5.25, 9.05], "Al31": [4.31, 8.61, 8.99], "Al32": [5.32, 0.55, 1.58], "Al33": [9.28, 2.84, 5.79], "Al34": [1.35, 7.0, 5.89], "Al35": [0.6, 8.96, 0.97], "Al36": [8.89, 1.88, 8.99], "Al37": [0.77, 8.59, 8.83], "Al38": [8.07, 4.79, 7.88], "Al39": [5.87, 0.5, 9.29], "Al40": [1.98, 2.05, 5.36], "Al41": [5.67, 2.74, 3.42], "Al42": [5.21, 6.2, 7.2], "Al43": [8.29, 5.3, 4.63], "O44": [8.32, 8.74, 7.01], "O45": [2.55, 9.13, 3.89], "O46": [5.61, 7.96, 4.1], "O47": [4.9, 7.86, 0.37], "O48": [7.68, 9.16, 4.2], "O49": [2.32, 1.61, 3.64], "O50": [1.3, 4.11, 2.92], "O51": [4.42, 4.56, 7.69], "O52": [2.65, 3.84, 5.13], "O53": [8.09, 3.51, 9.12], "O54": [4.93, 5.49, 5.53], "O55": [3.56, 0.18, 1.6], "O56": [6.92, 5.65, 3.52], "O57": [7.93, 7.68, 9.81], "O58": [6.89, 6.04, 7.9], "O59": [4.64, 10.19, 5.4], "O60": [0.76, 0.08, 1.77], "O61": [8.58, 7.0, 4.72], "O62": [9.1, 1.82, 7.19], "O63": [3.36, 1.94, 6.51], "O64": [9.35, 4.43, 3.54], "O65": [6.83, 9.94, 0.89], "O66": [7.57, 0.63, 8.7], "O67": [8.4, 4.39, 6.17], "O68": [5.33, 2.82, 5.15], "O69": [6.1, 9.01, 8.99], "O70": [10.71, 7.76, 10.08], "O71": [4.14, 6.87, 8.51], "O72": [3.13, 7.54, 5.64], "O73": [3.75, 6.57, 2.88], "O74": [10.49, 2.8, 9.6], "O75": [10.85, 8.54, 5.49], "O76": [1.85, 2.16, 0.93], "O77": [9.48, 8.92, 1.32], "O78": [8.15, 2.31, 4.53], "O79": [1.4, 6.33, 4.22], "O80": [1.78, 4.55, 8.55], "O81": [2.77, 6.14, 10.64], "O82": [0.5, 5.4, 6.19], "O83": [0.35, 2.83, 5.37], "O84": [1.73, 7.82, 1.67], "O85": [5.88, 7.9, 6.69], "O86": [1.59, 0.27, 5.76], "O87": [7.36, 7.29, 1.71], "O88": [10.36, 6.49, 1.81], "O89": [0.6, 4.6, 0.35], "O90": [8.48, 0.91, 2.59], "O91": [5.16, 1.19, 7.84], "O92": [9.6, 5.42, 8.55], "O93": [9.32, 0.88, 0.03], "O94": [9.36, 10.47, 5.44], "O95": [4.26, 3.12, 2.33], "O96": [1.21, 7.22, 7.77], "O97": [6.96, 3.41, 2.33], "O98": [9.81, 3.02, 1.61], "O99": [6.74, 0.37, 5.86], "O100": [2.28, 1.61, 9.1], "O101": [5.49, 5.13, 0.93], "O102": [5.94, 1.0, 3.18], "O103": [5.6, 1.76, 0.26], "O104": [8.56, 5.19, 0.74], "O105": [3.3, 9.5, 7.62], "O106": [3.5, 3.78, 10.14], "O107": [4.25, 10.33, 9.73], "O108": [1.6, 9.6, 10.1], "O109": [10.49, 9.99, 7.86], "Fe110": [5.13, 1.25, 6.06]}}, "gap_in_hse06_ev": 5.55, "gap_in_r2scan_ev": 4.45, "levels": [{"charges": "+1/0", "above_valence_edge_in_hse06_ev": 0.61, "below_conduction_edge_in_hse06_ev": 4.94, "above_valence_edge_in_r2scan_ev": 0.42}, {"charges": "0/−1", "above_valence_edge_in_hse06_ev": 3.38, "below_conduction_edge_in_hse06_ev": 2.17, "above_valence_edge_in_r2scan_ev": 2.85}, {"charges": "−1/−2", "above_valence_edge_in_hse06_ev": 5.84, "below_conduction_edge_in_hse06_ev": -0.29, "above_valence_edge_in_r2scan_ev": 4.69, "notes_on_hse06": ["Here it lies above the conduction edge, so charge −2 is at best metastable."]}], "vertical_levels": [{"from_charge": "+1", "to_charge": "0", "above_valence_edge_in_hse06_ev": 2.11, "below_conduction_edge_in_hse06_ev": 3.44}, {"from_charge": "0", "to_charge": "−1", "above_valence_edge_in_hse06_ev": 4.78, "below_conduction_edge_in_hse06_ev": 0.77}, {"from_charge": "−1", "to_charge": "0", "above_valence_edge_in_hse06_ev": 2.03, "below_conduction_edge_in_hse06_ev": 3.53}, {"from_charge": "−2", "to_charge": "−1", "above_valence_edge_in_hse06_ev": 3.75, "below_conduction_edge_in_hse06_ev": 1.8}], "u_by_charge_in_hse06_ev": {"0": 2.77, "−1": 2.46}, "states_in_hse06": [{"charge": "+1", "unpaired_electrons": 4, "carriers": "on or beside the defect", "lowest_of_the_charges_tried_at_fermi_levels": "below 0.61 eV", "formation_energy_in_r2scan_ev": 4.1, "correction_included_in_hse06_ev": 0.31, "bonds_of_the_added_Fe": "O at 1.81, O at 1.81, O at 1.83, O at 1.88, O at 1.91 Å", "atoms_with_most_spin": [{"atom": "Fe110", "spin": 3.5}, {"atom": "O91", "spin": 0.16, "from_the_added_atom_angstrom": 1.8, "bonds": "Al at 1.80, Fe at 1.81, Al at 1.82 Å"}, {"atom": "O59", "spin": 0.14, "from_the_added_atom_angstrom": 1.9, "bonds": "Al at 1.78, Al at 1.80, Fe at 1.88 Å"}, {"atom": "O68", "spin": 0.12, "from_the_added_atom_angstrom": 1.9, "bonds": "Al at 1.78, Al at 1.83, Fe at 1.91 Å"}], "other_minima": [{"uncorrected_energy_over_this_in_hse06_ev": -0.1, "unpaired_electrons": 6, "carriers": "some trapped elsewhere in the film"}], "unpaired_electrons_tried_in_either_method": [0, 2, 4, 6], "starts": {"HSE06": 2, "r²SCAN": 13}, "largest_force_ev_per_angstrom": 0.005, "relaxed_positions_of_atoms_that_moved_over_0.15_angstrom": {"Al20": [8.54, 10.56, 7.25], "O63": [3.42, 1.8, 6.48]}}, {"charge": "0", "unpaired_electrons": 5, "carriers": "on or beside the defect", "lowest_of_the_charges_tried_at_fermi_levels": "above 0.61 eV and below 3.38 eV", "formation_energy_in_r2scan_ev": 4.52, "bonds_of_the_added_Fe": "O at 1.87, O at 1.91, O at 1.92, O at 1.93, O at 2.04 Å", "atoms_with_most_spin": [{"atom": "Fe110", "spin": 4.24}, {"atom": "O91", "spin": 0.18, "from_the_added_atom_angstrom": 1.9, "bonds": "Al at 1.76, Al at 1.80, Fe at 1.87 Å"}, {"atom": "O59", "spin": 0.15, "from_the_added_atom_angstrom": 1.9, "bonds": "Al at 1.75, Al at 1.78, Fe at 1.92 Å"}, {"atom": "O68", "spin": 0.14, "from_the_added_atom_angstrom": 1.9, "bonds": "Al at 1.75, Al at 1.83, Fe at 1.91 Å"}], "unpaired_electrons_tried_in_either_method": [1, 3, 5], "starts": {"HSE06": 1, "r²SCAN": 11}, "largest_force_ev_per_angstrom": 0.039}, {"charge": "−1", "unpaired_electrons": 4, "carriers": "on or beside the defect", "lowest_of_the_charges_tried_at_fermi_levels": "above 3.38 eV", "formation_energy_in_r2scan_ev": 7.37, "correction_included_in_hse06_ev": 0.07, "bonds_of_the_added_Fe": "O at 1.93, O at 1.93, O at 2.03, O at 2.05, O at 2.24 Å", "atoms_with_most_spin": [{"atom": "Fe110", "spin": 3.63}], "unpaired_electrons_tried_in_either_method": [0, 2, 4], "starts": {"HSE06": 1, "r²SCAN": 14}, "largest_force_ev_per_angstrom": 0.037, "relaxed_positions_of_atoms_that_moved_over_0.15_angstrom": {"Al3": [5.92, 9.18, 5.58], "Al13": [2.66, 0.23, 10.4], "Al28": [3.02, 9.49, 5.62], "Al31": [4.47, 8.67, 8.46], "O46": [5.76, 7.96, 4.3], "O47": [5.06, 7.85, 0.79], "O48": [7.96, 9.12, 3.96], "O54": [4.86, 5.6, 5.64], "O59": [4.56, 10.19, 5.26], "O63": [3.2, 2.17, 6.62], "O68": [5.29, 3.09, 5.03], "O76": [1.79, 2.31, 0.99], "O85": [5.59, 8.06, 6.95], "O99": [6.8, 0.16, 5.81], "O105": [3.24, 9.61, 7.47], "O107": [4.28, 10.13, 9.64], "Fe110": [5.22, 1.42, 6.0]}}, {"charge": "−2", "unpaired_electrons": 3, "carriers": "on or beside the defect", "formation_energy_in_r2scan_ev": 12.06, "correction_included_in_hse06_ev": 0.54, "bonds_of_the_added_Fe": "O at 1.90, O at 1.93, O at 2.23 Å", "atoms_with_most_spin": [{"atom": "Fe110", "spin": 3.23}, {"atom": "Al38", "spin": -0.15, "from_the_added_atom_angstrom": 3.3, "bonds": "O at 1.78, O at 1.79, O at 1.81, O at 1.85 Å"}], "other_minima": [{"uncorrected_energy_over_this_in_hse06_ev": 0.63, "unpaired_electrons": 5, "carriers": "some away from the defect"}], "unpaired_electrons_tried_in_either_method": [1, 3, 5], "starts": {"HSE06": 2, "r²SCAN": 13}, "largest_force_ev_per_angstrom": 0.026, "relaxed_positions_of_atoms_that_moved_over_0.15_angstrom": {"Al3": [5.79, 9.34, 5.59], "Al13": [2.71, 0.19, 10.35], "Al18": [7.33, 7.8, 8.18], "Al25": [4.46, 6.92, 4.58], "Al27": [3.42, 1.0, 7.8], "Al28": [2.98, 9.52, 5.6], "Al31": [4.49, 8.68, 8.43], "Al38": [7.93, 4.65, 7.81], "O45": [2.35, 9.22, 3.82], "O46": [5.77, 8.05, 4.31], "O47": [5.07, 7.85, 0.8], "O48": [8.01, 9.15, 3.93], "O52": [2.68, 3.9, 4.91], "O54": [4.84, 5.63, 5.61], "O59": [4.44, 10.27, 5.18], "O60": [0.81, 0.11, 1.62], "O63": [3.13, 2.27, 6.62], "O68": [5.37, 3.12, 5.07], "O69": [6.24, 8.94, 9.05], "O72": [3.05, 7.66, 5.56], "O76": [1.8, 2.35, 0.98], "O85": [5.54, 8.11, 6.91], "O86": [1.48, 0.38, 5.75], "O91": [5.15, 1.26, 7.99], "O99": [6.78, 0.21, 5.81], "O100": [2.39, 1.49, 9.17], "O105": [3.27, 9.66, 7.47], "O107": [4.36, 10.08, 9.67], "O108": [1.64, 9.46, 10.04], "Fe110": [6.06, 2.17, 6.6]}}]}